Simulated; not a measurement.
{"formula": "Sr2Fe2OS2F2", "space_group": "I4/mmm", "property": "quasiparticle band gap", "method": {"name": "G₀W₀ from r²SCAN, without phonons or spin–orbit coupling, but for the values that name the coupling", "program": "VASP 6.6.1", "known_error": "In our tests on 16 magnetic insulators of 3d metals, G₀W₀ from r²SCAN missed the measured gap, mostly an optical one, by 0.35 eV on average and by 1.1 at worst, and was usually too narrow."}, "notes": ["Whether the gap is direct is judged in the zone of the magnetic cell, which is 4 times as large as the crystal's primitive cell and folds its bands.", "VASP gives the quasiparticle levels, in the ground state's magnetic order, and our own scripts extrapolate them in k-points and basis and interpolate them between k-points.", "The remaining notes are on the crystal's structure and ground state.", "r²SCAN can choose the wrong magnetic order, or give one to a crystal that really has none."], "caution": "Some of these results are doubtful; see the notes after them.", "structure": {"cell": {"a": 4.013, "c": 18.081}, "sites": [["Sr", "4e", 0, 0, 0.1708], ["Fe", "4c", 0, 0.5, 0], ["O", "2a", 0, 0, 0], ["S", "4e", 0, 0, 0.4071], ["F", "4d", 0, 0.5, 0.25]], "relaxed_in": "r²SCAN", "starting_structure": "a measured one from the Crystallography Open Database"}, "values": {"band_gap_eV": 1.42, "gap_type": "direct, or nearly so", "least_direct_gap_eV": 1.42, "numerical_error_eV": 0.17, "band_gap_with_spin_orbit_eV": 1.41, "band_gap_in_r²SCAN_eV": 0.64, "quasiparticle_weight_at_valence_top": 0.62, "quasiparticle_weight_at_conduction_bottom": 0.66}, "ground_state": {"method": "r²SCAN", "program": "our DFT code", "energy_above_hull_meV_per_atom": 23, "band_gap_eV": 0.61, "magnetic_order": "antiferromagnetic"}, "notes_on_the_results": {"notes": ["Other k-points, in another valley or along a flat band, lie so near an edge in energy that whether the gap is direct is too close to tell.", "By their charge within the atoms' spheres, the states at the top are 85% Fe d, and those at the bottom 72% Fe d. In these runs r²SCAN's own gap is 0.64 eV. The electrons' permittivity ε∞, in the RPA on r²SCAN's orbitals, is 4.8 on the finest mesh. The quasiparticles' weights Z are 0.62 at the top and 0.66 at the bottom.", "Convergence: meshes of 1 and 8 k-points, with the screening and the empty bands cut off at 100 eV, put the two edge states 1.69 eV apart. Extrapolating the mesh changes that by 0.00 eV, and extrapolating the basis by −0.28 eV. These steps are numerical, and only their sum is G₀W₀'s gap. The basis's effect was found by G₀W₀ from r²SCAN+U on a coarse mesh, in the chemical cell with parallel spins, with cutoffs of up to 380 eV, and carried to these states by a fit on their orbitals. The gap's numerical error is about ±0.17 eV, mostly from the basis.", "With spin–orbit coupling and the spins along c, the gap is 1.41 eV. The shifts are those of like states in self-consistent r²SCAN+U, at the edges' k-points and others near them in energy. That run has a U of 4 eV, starts from the collinear filling of the d orbitals, and tries no other.", "The basis's effect was found from orbitals whose gap on the coarse mesh is 2.0 eV, far from r²SCAN's. In our tests on three fluorides of Cu and Cr with such a difference, that effect was wrong by up to 0.6 eV, in either direction. The numerical error allows only 0.15 eV for this."]}, "run_times": {"this_property": ["VASP, G₀W₀@r²SCAN quasiparticle energies with their ground state (36 atoms, 1 k-point, 1,488 bands, 100 eV screening cutoff, spin-polarised): 13 min on 16 vCPUs (AMD EPYC).", "VASP, G₀W₀@r²SCAN quasiparticle energies with their ground state (36 atoms, 2×2×2 k-mesh, 1,504 bands, 100 eV screening cutoff, spin-polarised): 2.9 h on 32 vCPUs (AMD EPYC).", "VASP, ground state for G₀W₀, unfinished (9 atoms, 9 k-points): 5.8 min on 16 vCPUs (AMD EPYC).", "VASP, G₀W₀@r²SCAN+U quasiparticle energies with ground states in r²SCAN and r²SCAN+U (9 atoms, 9 k-points, 368 bands, 100 eV screening cutoff, spin-polarised): 10 min on 16 vCPUs (AMD EPYC).", "VASP, G₀W₀@r²SCAN+U quasiparticle energies with ground states in r²SCAN and r²SCAN+U, 2 runs (9 atoms, 9 k-points, spin-polarised): 17 min (1,440 bands, 260 eV screening cutoff) and 77 min (2,496 bands, 380 eV screening cutoff) on 32 vCPUs.", "VASP, r²SCAN+U band energies with and without spin–orbit coupling, including ground states in r²SCAN and r²SCAN+U (36 atoms, 1 k-point, spin-polarised): 53 min on 16 vCPUs (AMD EPYC).", "Together these used 164 vCPU-hours."]}}